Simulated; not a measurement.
{"formula": "RbTl2UBr8", "space_group": "P2/m", "property": "electric field gradients and quadrupole couplings", "method": {"name": "r²SCAN+rVV10", "program": "dft", "known_error": "In our tests on 74 crystals, none a known magnet or with a U, 83 quadrupole couplings lay typically 10% from the measured ones, but small ones can be far off, and in four salts with nearly degenerate d orbitals Fe's Mössbauer splittings were mostly 1.6 to 3 times too large."}, "notes": ["The gradients are for atoms at rest. Vzz is the tensor's principal value of largest size. A coupling is the size of eQVzz/h, for the isotope's tabulated quadrupole moment Q (Stone, IAEA, INDC(NDS)-0833, 2021). A site's number counts its element's sites in the structure's order.", "Spin–orbit coupling is left out, which can move the gradients at and beside Tl and U. In our tests it moved some heavy elements' by next to nothing, and Bi's in Bi₂Se₃ by over half.", "We haven't compared a gradient at Tl with measurement, so the known error doesn't cover it.", "The gradients are those of the magnetic state, whose order, uneven filling of the orbitals or slight distortion can give a site a gradient or an asymmetry that the structure's symmetry forbids. Where it makes a site's atoms differ, the largest is given. An NQR line leaves out the hyperfine field of that order, which would split it.", "The remaining notes are on the crystal's structure and ground state.", "A partly filled 5f shell has several states in r²SCAN, and a calculation can end in one that is up to 0.1 eV per atom above the lowest, with another gap and another ranking of the magnetic orders.", "The ground state's moments on uranium are the spins alone, without the orbital moments that spin–orbit coupling brings. The real moments on uranium, and their order, may be quite different, or they may vanish.", "r²SCAN puts the filled 5f levels of uranium too high and the empty ones too low, so the real gap may be much wider than r²SCAN's, as it was by 1.5 to 2 eV in our tests of three dioxides.", "r²SCAN+rVV10 can choose the wrong magnetic order, or give one to a crystal that really has none."], "caution": "Some of these results are doubtful; see the notes after them.", "structure": {"cell": {"a": 6.235, "b": 9.988, "c": 7.734, "beta": 111.32}, "sites": [["Rb", "1a", 0, 0, 0], ["Tl", "2l", 0.5, 0.2235, 0.5], ["U", "1b", 0, 0.5, 0], ["Br", "2m", 0.5846, 0, 0.2664], ["Br", "2n", 0.4427, 0.5, 0.2181], ["Br", "4o", 0.0577, 0.3045, 0.7775]], "relaxed_in": "r²SCAN+rVV10", "starting_structure": "a calculated one from the Alexandria database"}, "values": {"sites": {"Rb": {"Vzz_1e21_V_per_m2": -3.39, "asymmetry": 0.24, "isotope": "87Rb", "quadrupole_coupling_size_MHz": 10.9, "highest_NQR_line_MHz": 5.52}, "Tl": {"Vzz_1e21_V_per_m2": 17.8, "asymmetry": 0.57}, "U": {"Vzz_1e21_V_per_m2": null}, "Br1": {"Vzz_1e21_V_per_m2": -5.36, "asymmetry": 0.31, "Vzz_axis": "at 76° to its shortest bond (to Tl)", "isotope": "79Br", "quadrupole_coupling_size_MHz": 40.0, "highest_NQR_line_MHz": 20.3}, "Br2": {"Vzz_1e21_V_per_m2": 8.99, "asymmetry": 0.45, "Vzz_axis": "towards a neighbouring U", "isotope": "79Br", "quadrupole_coupling_size_MHz": 67.1, "highest_NQR_line_MHz": 34.7}, "Br3": {"Vzz_1e21_V_per_m2": 10.3, "asymmetry": 0.2, "Vzz_axis": "towards a neighbouring U", "isotope": "79Br", "quadrupole_coupling_size_MHz": 77.0, "highest_NQR_line_MHz": 38.8}}}, "ground_state": {"method": "r²SCAN+rVV10", "program": "dft", "energy_above_hull_meV_per_atom": 67, "magnetic_order": "antiferromagnetic", "kind_of_order_is_decided_in_this_method": false}, "notes_on_the_results": {"notes": ["In 10²¹ V/m², Vzz comes out as +14.4 (asymmetry 0.89) at U. That isn't given as a value, since the f shell may be partly filled, and this calculation can't be relied on for which of its orbitals are filled.", "By Löwdin's projections, Br1's p orbital along the axis of Vzz holds 1.90 electrons, and the two across it 1.80 each on average; Br2's p orbital along the axis of Vzz holds 1.64 electrons, and the two across it 1.76 each on average; Br3's p orbital along the axis of Vzz holds 1.65 electrons, and the two across it 1.79 each on average. These counts move charge from anions to cations, so they compare only between sites with like neighbours, and to about 0.03 electron. In our tests an imbalance of under 0.2 electron followed the gradient poorly.", "Where the asymmetry is near 1, Vzz's sign and axis say little.", "The remaining notes are on the crystal's structure and ground state.", "The crystal's relaxation moved far from the starting structure.", "The crystal's strongest bonds, judged by their lengths, formed layers before its relaxation, and now form a three-dimensional network.", "The magnetic order is undecided, since the lowest states are too close to rank with confidence.", "The gap depends on the order: in r²SCAN+rVV10 and on the same k-points, another state, with a net moment of 1.0 μB per formula unit, has a gap that is 0.05 eV narrower."]}, "run_times": {"this_property": ["r²SCAN+rVV10 single point with electric field gradients (24 atoms, 48 k-points, spin-polarised): 45 s on 16 vCPUs (AMD EPYC).", "r²SCAN+rVV10 single point (24 atoms, 48 k-points, spin-polarised): 40 s on 16 vCPUs (AMD EPYC).", "Together these used 23 vCPU-minutes."]}}